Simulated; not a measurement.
{"formula": "YAl2Ge", "space_group": "P4/mmm", "property": "plasma frequency and Fermi velocity", "method": {"name": "r²SCAN", "program": "The DFT code and BoltzTraP2 26.3.1", "known_error": "In our tests on 28 metals, its plasma frequencies missed the measured ones by 13% in the median and were mostly too high, most of all in the magnets Fe and FeSn, at 1.7 and 2.6 times the measured."}, "notes": ["BoltzTraP2 interpolated the bands from 588 irreducible k-points. The sums over the Fermi surface are at 300 K, without spin–orbit coupling. The plasma frequency is Drude's, unscreened. All electrons are taken to have one mean free path λ, which isn't calculated. Correlations that make electrons heavier are left out."], "structure": {"cell": {"a": 4.156, "c": 4.495}, "sites": [["Y", "1a", 0, 0, 0], ["Al", "2e", 0, 0.5, 0.5], ["Ge", "1c", 0.5, 0.5, 0]], "relaxed_in": "r²SCAN", "starting_structure": "a calculated one from the Alexandria database"}, "values": {"plasma_frequency_eV": 6.59, "rms_fermi_velocity_1e5_m_per_s": 9.67, "resistivity_times_mean_free_path_1e-16_ohm_m2": 12.0, "lowest_plasma_frequency_eV": 6.41, "highest_plasma_frequency_eV": 6.95, "resistivity_times_mean_free_path_along_best_axis_1e-16_ohm_m2": 10.6, "resistivity_times_mean_free_path_along_worst_axis_1e-16_ohm_m2": 12.8}, "ground_state": {"method": "r²SCAN", "program": "dft", "energy_above_hull_meV_per_atom": 133, "magnetic_order": "none"}, "notes_on_the_results": {"notes": ["The plasma frequency is 6.41 eV in the ab plane and 6.95 along c, with a root mean square of 6.59. On their own k-mesh, these sums have 0.35 states per eV and atom at the Fermi level.", "The resistivity times λ is 12.8 × 10⁻¹⁶ Ω m² in the ab plane and 10.6 along c, with a harmonic mean of 12.0."]}, "run_times": {"this_property": ["r²SCAN single point with band energies, 5 runs (4 atoms, 588 k-points): from 7 s (bands at 100 k-points) to 14 s (bands at 588 k-points) on 4 vCPUs (Intel Xeon), summing to 52 s.", "BoltzTraP2, band interpolation and Boltzmann transport, 3 runs (4 atoms, 3 bands): from 7 s (100 irreducible k-points) to 10 s (588 irreducible k-points) on 4 vCPUs (AMD EPYC), summing to 24 s.", "Together these used 5.1 vCPU-minutes."]}}